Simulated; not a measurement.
{"formula": "BaSnSeS", "space_group": "P6_3mc", "property": "refractive index and optical absorption", "method": {"name": "r²SCAN+rVV10 by independent particles, moved to HSE06's gap, without excitons, local fields, phonons or spin–orbit coupling", "program": "dft", "known_error": "In our tests on 54 crystals with direct gaps over 1.2 eV, it missed the refractive index measured below the gap by 3% on average, while Abbe numbers were about a quarter too high, and absorption near the edge was often only half the measured."}, "notes": ["The onsets share the error of HSE06's gap. In our tests on 150 semiconductors to which it gave 1 to 4 eV, HSE06 missed the measured gap by 0.3 eV on average, and was up to about 1 eV too narrow in ionic ones."], "caution": "Some of these results are doubtful; see the notes after them.", "structure": {"cell": {"a": 5.077, "c": 11.851}, "sites": [["Ba", "2b", "1/3", "2/3", 0], ["Sn", "2a", 0, 0, 0.2239], ["Se", "2b", "1/3", "2/3", 0.6984], ["S", "2a", 0, 0, 0.4322]], "relaxed_in": "r²SCAN+rVV10", "starting_structure": "a calculated one from the Alexandria database"}, "values": {"refractive_index_at_long_wavelengths": 2.95, "electronic_permittivity": 8.69, "refractive_index_at_589_nm": 3.56, "refractive_index_at_589_nm_by_polarisation": {"across c": 3.78, "along c": 3.12}, "birefringence_at_long_wavelengths": 0.383, "birefringence_at_589_nm": 0.659, "abbe_number": null, "onset_of_direct_absorption_at_1_per_μm_eV": 1.45, "onset_above_band_gap_eV": 0.32, "onset_of_direct_absorption_at_10_per_μm_eV": 1.8, "direct_absorption_at_589_nm_per_μm": 26, "efficiency_of_an_ideal_solar_cell_0.5_μm_thick_by_direct_absorption_percent": 23.3}, "ground_state": {"method": "r²SCAN+rVV10", "program": "dft", "energy_above_hull_meV_per_atom": 147, "magnetic_order": "none"}, "notes_on_the_results": {"notes": ["Every transition is moved up by 0.22 eV, which makes the least direct gap 1.43 eV, as in HSE06. The band gap in HSE06 is 1.13 eV, and without phonons nothing is absorbed between the two.", "The transition across r²SCAN+rVV10's least direct gap, at K, is allowed: its Kane energy 2|p|²/m is 3.37 eV, as a mean over polarisations (5.0 across c and 0.00 along c). That is summed over the 2 transitions within about 0.03 eV of the lowest.", "Some polarisation reaches 1 per μm at 1.44 eV, and at 1.63 eV all of them do, a spread of 0.19 eV. By axis, it is first reached at 1.44 eV across c and 1.63 eV along c.", "Up to 8 eV, the mean ε₂, smoothed by 0.1 eV, has peaks of 9.8 at 2.6 eV and 8.4 at 5.1 eV.", "Light of 589 nm lies above the direct gap, so the index there is the real part of a complex one, which we haven't tested and which can change fast with the wavelength. The mean index doesn't rise from 656 nm to 486, where it is 3.87 and 3.14, so it has no Abbe number.", "Sunlight (AM1.5G) offers 43.5 mA/cm² above the band gap of 1.13 eV, of which a film 500 nm thick on a mirror, with no reflection at its front, absorbs 30.7 by direct transitions. With only the radiative loss of a perfect absorber with that gap, a film's efficiency would be 23.3%. With so indirect a gap a real film also absorbs with a phonon's help, as silicon does, and could be far more efficient.", "Spin–orbit coupling, which is left out, narrows the least direct gap by 0.21 eV, and may move the onsets by as much.", "The remaining notes are on the crystal's structure and ground state.", "At its size, the gap in r²SCAN+rVV10 is typically 20 to 40% too narrow, by our tests, and can be under half the real one."]}, "run_times": {"this_property": ["HSE06 single point with band energies, 2 runs (8 atoms, 81 k-points): 22 s (bands at 1 k-point) and 33 s (bands at 3 k-points) on 16 vCPUs (AMD EPYC).", "r²SCAN+rVV10 single point with independent-particle optics (8 atoms, 108 k-points, 102 bands, k·p interpolation between the k-points): 52 s on 4 vCPUs (AMD EPYC).", "r²SCAN+rVV10 single point with independent-particle optics (8 atoms, 108 k-points, 1 k-point for the optics, 24 empty bands): 33 s on 4 vCPUs (AMD EPYC).", "Together these used 20 vCPU-minutes."]}}